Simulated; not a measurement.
{"material": "Ag(111) on YSi(010) (CrB structure)", "family": "metal films on ceramics with which they would react", "design": {"metal": "Ag(111)", "substrate": "YSi(010)"}, "interface": "Ag(111) on YSi(010) (CrB structure)", "metal_structure": "fcc", "model": "A clean film on a clean face, at 0 K. It is strained to a common cell with at least six of its atoms to a layer, and never to a smaller one or a multiple of that, even where the two lattices match, so it usually meets the face at many different sites. The work of adhesion is the work to part them, or twice the metal's surface energy if that is less. The contact angle follows from it by the Young–Dupré equation.", "method": "r²SCAN+rVV10 with PAW at 450 eV, in the DFT code. The learned potential PET-MAD searched for the face's reconstruction and the film's placing, and DFT relaxed the lowest that it found, with the ceramic's lower half held and the film's outer layers rigid. There is no dipole correction. Each material's crystal and surface energy, and an insulator's band edges, were calculated once beforehand, and aren't among this design's timed runs.", "check_against_measurements": {"summary": "This method failed its check. On 45 pairs that would react, changes in the work of adhesion were 1.3 J/m² from those of liquid drops, mostly read at second hand, where 0.45 was allowed and predicting none gives 0.94. Under half of the large changes had the right sign. The drops' works were divided by 0.78, for temperature. A real drop lies on the products of its reaction, while this film lies on the unreacted crystal. The angle was not scored, and the height and any barrier are unchecked.", "properties": {}}, "work_of_adhesion_J_per_m2": 1.79, "work_to_part_J_per_m2": 1.79, "work_to_part_before_sides_relax_J_per_m2": 2.01, "work_to_part_by_PET_MAD_J_per_m2": 1.55, "given_back_as_sides_relax_J_per_m2": {"film": 0.15, "ceramic": 0.07}, "contact_angle_degrees": 63, "metal_surface_energy_J_per_m2": 1.24, "ceramic_surface_energy_mean_of_both_faces_J_per_m2": 1.23, "first_layer_above_highest_ceramic_atom_angstrom": 2.57, "first_layer_to_nearest_ceramic_atom": {"Ag–Y": {"least_angstrom": 2.92, "mean_angstrom": 3.14, "film_atoms": 9, "film_atoms_near_the_least": 6, "near_means_within_angstrom": 0.35}, "Ag–Si": {"least_angstrom": 2.73, "mean_angstrom": 3.69, "film_atoms": 9, "film_atoms_near_the_least": 1, "near_means_within_angstrom": 0.35}}, "in_the_top_angstrom_of_a_cell_of_the_bare_face": "1 Y and 1 Si", "area_angstrom2": 65.5, "film_principal_strains": [0.0239, -0.011], "angle_as_laid_between_film_shortest_in_plane_bond_and_face_shortest_repeat_degrees": 29.1, "k_mesh": [4, 3, 1], "crystals": ["YSi is indexed in Cmcm, with a = 4.275 Å, b = 10.536 Å, c = 3.833 Å, as DFT relaxed it. It started from the Materials Project's entry mp-9972, which PET-MAD relaxed first."], "structure_relaxed_by_PET_MAD": {"cell_angstrom": [[-8.55, 0.0, 0.0], [4.275, -7.666, 0.0], [0.0, 0.0, 28.955]], "elements": ["Y", "Y", "Y", "Y", "Si", "Si", "Si", "Si", "Si", "Si", "Si", "Si", "Y", "Y", "Y", "Y", "Y", "Y", "Y", "Y", "Si", "Si", "Si", "Si", "Si", "Si", "Si", "Si", "Y", "Y", "Y", "Y", "Ag", "Ag", "Ag", "Ag", "Ag", "Ag", "Ag", "Ag", "Ag", "Ag", "Ag", "Ag", "Ag", "Ag", "Ag", "Ag", "Ag", "Ag", "Ag", "Ag", "Ag", "Ag", "Ag", "Ag", "Ag", "Ag", "Ag", "Ag", "Ag", "Ag", "Ag", "Ag", "Ag", "Ag", "Ag", "Ag"], "positions_angstrom": [[-0.0, -0.958, 5.5], [-4.275, -0.958, 5.5], [-4.275, -4.792, 5.5], [-0.0, -4.792, 5.5], [-2.138, -2.875, 6.094], [-6.413, -2.875, 6.094], [2.137, -6.708, 6.094], [-2.138, -6.708, 6.094], [-2.138, -0.958, 7.699], [-6.413, -0.958, 7.699], [2.137, -4.791, 7.699], [-2.138, -4.791, 7.699], [-0.0, -2.875, 8.384], [-4.275, -2.875, 8.384], [-4.275, -6.708, 8.384], [0.0, -6.708, 8.384], [-2.139, -0.958, 10.707], [-6.42, -0.958, 10.708], [2.135, -4.793, 10.715], [-2.143, -4.794, 10.716], [-0.006, -2.881, 11.399], [-4.28, -2.879, 11.393], [-4.282, -6.703, 11.404], [-0.005, -6.708, 11.39], [-0.007, -0.962, 12.936], [-4.277, -0.96, 12.926], [-4.282, -4.777, 12.962], [-0.006, -4.809, 12.941], [-2.15, -2.87, 13.722], [-6.412, -2.865, 13.723], [2.122, -6.721, 13.73], [-2.135, -6.724, 13.731], [-5.739, -6.198, 16.509], [-8.612, -1.075, 15.718], [-11.48, -6.196, 16.495], [-7.195, -3.663, 16.45], [-14.319, -1.076, 16.252], [-8.606, -6.175, 16.216], [-12.879, -3.699, 16.085], [-11.466, -1.076, 16.219], [-10.022, -3.659, 16.467], [-7.21, -7.106, 18.727], [-10.025, -1.939, 18.689], [-4.334, -7.122, 18.766], [-8.609, -4.551, 18.774], [-7.2, -1.947, 18.692], [-10.015, -7.103, 18.729], [-5.744, -4.506, 18.762], [-12.885, -1.99, 18.645], [-11.478, -4.508, 18.762], [-12.886, -0.312, 21.102], [-11.461, -2.867, 21.102], [-10.036, -0.312, 21.102], [-10.036, -5.423, 21.102], [-8.611, -2.867, 21.102], [-7.186, -0.312, 21.102], [-7.186, -5.423, 21.102], [-5.761, -2.867, 21.102], [-4.336, -5.423, 21.102], [-5.761, -6.274, 23.455], [-8.611, -1.164, 23.455], [-11.461, -6.274, 23.455], [-7.186, -3.719, 23.455], [-14.312, -1.164, 23.455], [-8.611, -6.274, 23.455], [-12.886, -3.719, 23.455], [-11.461, -1.164, 23.455], [-10.036, -3.719, 23.455]]}, "structure_relaxed_by_DFT": {"cell_angstrom": [[-8.55, 0.0, 0.0], [4.275, -7.666, 0.0], [0.0, 0.0, 28.955]], "elements": ["Y", "Y", "Y", "Y", "Si", "Si", "Si", "Si", "Si", "Si", "Si", "Si", "Y", "Y", "Y", "Y", "Y", "Y", "Y", "Y", "Si", "Si", "Si", "Si", "Si", "Si", "Si", "Si", "Y", "Y", "Y", "Y", "Ag", "Ag", "Ag", "Ag", "Ag", "Ag", "Ag", "Ag", "Ag", "Ag", "Ag", "Ag", "Ag", "Ag", "Ag", "Ag", "Ag", "Ag", "Ag", "Ag", "Ag", "Ag", "Ag", "Ag", "Ag", "Ag", "Ag", "Ag", "Ag", "Ag", "Ag", "Ag", "Ag", "Ag", "Ag", "Ag"], "positions_angstrom": [[-0.0, -0.958, 5.5], [-4.275, -0.958, 5.5], [-4.275, -4.792, 5.5], [-0.0, -4.792, 5.5], [-2.138, -2.875, 6.094], [-6.413, -2.875, 6.094], [2.137, -6.708, 6.094], [-2.138, -6.708, 6.094], [-2.138, -0.958, 7.699], [-6.413, -0.958, 7.699], [2.137, -4.791, 7.699], [-2.138, -4.791, 7.699], [0.0, -2.875, 8.384], [-4.275, -2.875, 8.384], [-4.275, -6.708, 8.384], [0.0, -6.708, 8.384], [-2.141, -0.962, 10.711], [-6.418, -0.962, 10.712], [2.133, -4.795, 10.716], [-2.142, -4.796, 10.715], [-0.005, -2.881, 11.4], [-4.279, -2.883, 11.388], [-4.281, -6.711, 11.404], [-0.005, -6.709, 11.388], [-0.008, -0.967, 12.942], [-4.282, -0.96, 12.929], [-4.282, -4.788, 12.946], [-0.007, -4.804, 12.945], [-2.158, -2.872, 13.72], [-6.409, -2.87, 13.721], [2.12, -6.724, 13.726], [-2.134, -6.725, 13.724], [-5.727, -6.183, 16.504], [-8.582, -1.049, 15.672], [-11.462, -6.183, 16.493], [-7.188, -3.646, 16.46], [-14.305, -1.067, 16.3], [-8.592, -6.172, 16.261], [-12.869, -3.654, 16.217], [-11.417, -1.07, 16.297], [-10.002, -3.646, 16.469], [-7.202, -7.102, 18.717], [-10.006, -1.938, 18.685], [-4.325, -7.113, 18.739], [-8.602, -4.547, 18.757], [-7.198, -1.941, 18.682], [-10.004, -7.098, 18.716], [-5.737, -4.505, 18.75], [-12.876, -1.982, 18.662], [-11.471, -4.504, 18.748], [-12.892, -0.319, 21.045], [-11.467, -2.875, 21.045], [-10.042, -0.319, 21.045], [-10.042, -5.43, 21.045], [-8.617, -2.875, 21.045], [-7.192, -0.319, 21.045], [-7.192, -5.43, 21.045], [-5.767, -2.875, 21.045], [-4.342, -5.43, 21.045], [-5.767, -6.282, 23.398], [-8.617, -1.171, 23.398], [-11.467, -6.282, 23.398], [-7.192, -3.727, 23.398], [-14.317, -1.171, 23.398], [-8.617, -6.282, 23.398], [-12.892, -3.727, 23.398], [-11.467, -1.171, 23.398], [-10.042, -3.727, 23.398]]}, "notes_on_the_results": {"warnings": ["By PET-MAD's energies of known phases, these two would react, by 0.04 eV an atom. This is their contact before any new phase has grown."]}, "run_times": ["search of a film's placings with PET-MAD (68 atoms): 37 s on 16 vCPUs (AMD EPYC).", "r²SCAN+rVV10 relaxation of a slab, 5 runs (32 to 68 atoms): 46 to 240 s each on 16 vCPUs (AMD EPYC, Intel Xeon)."]}